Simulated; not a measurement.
{"formula": "LiBaInO3", "space_group": "P2_1/m", "property": "spin–orbit splittings at the band edges", "method": {"name": "r²SCAN with spin–orbit coupling", "program": "dft", "known_error": "In our tests on 11 semiconductors with no atom heavier than tellurium, r²SCAN's split-off energies were typically 5% under the measured ones (in Carrier and Wei, arXiv:cond-mat/0403409), while its gaps are usually too narrow, and its spin splittings have had only one test against measurement (Sakano et al., arXiv:1205.3005)."}, "notes": ["The bands, and so the gap, were made self-consistent with spin–orbit coupling, with no atom moved.", "The crystal has an inversion, which with time reversal keeps every level twofold, so no band's spins are split.", "Coordinates of k are in the reciprocal axes of the conventional cell.", "The remaining notes are on the crystal's structure and ground state.", "The gap in r²SCAN is typically 20 to 30% too narrow, by our tests."], "structure": {"cell": {"a": 7.113, "b": 3.413, "c": 7.351, "beta": 107.35}, "sites": [["Li", "2e", 0.0876, 0.25, 0.0962], ["Ba", "2e", 0.2055, 0.25, 0.7476], ["In", "2e", 0.6727, 0.25, 0.6579], ["O", "2e", 0.1251, 0.25, 0.3625], ["O", "2e", 0.5373, 0.25, 0.3482], ["O", "2e", 0.8121, 0.25, 0.9598]], "relaxed_in": "r²SCAN", "starting_structure": "a calculated one from the Alexandria database"}, "values": {"r²SCAN_gap_without_the_coupling_eV": 3.38, "r²SCAN_gap_with_the_coupling_eV": 3.38, "valence_top_at": "near k = (0, 0.17, 0)", "conduction_bottom_at": "Γ", "valence_spin_splitting_meV": 0, "valence_spin_splitting_coefficient_α_eV_Å": 0, "conduction_spin_splitting_meV": 0, "conduction_spin_splitting_coefficient_α_eV_Å": 0}, "ground_state": {"method": "r²SCAN", "program": "dft", "energy_above_hull_meV_per_atom": 7, "magnetic_order": "none"}, "notes_on_the_results": {"notes": ["Without the coupling, neither edge is a threefold level that lies clear of the other bands, so no split-off energy is given."]}, "run_times": {"this_property": ["r²SCAN+SOC single point with band energies (12 atoms, 60 k-points, with a search for the band edges over many further k-points): 7 s on 16 vCPUs (AMD EPYC)."]}}